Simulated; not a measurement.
{"formula": "La2Hf2O5Se2", "space_group": "I4/mmm", "property": "band gap", "method": {"name": "HSE06, without phonons or spin–orbit coupling, but for the values that name the coupling", "program": "dft", "known_error": "In our tests on 150 semiconductors to which it gave 1 to 4 eV, HSE06 missed the measured gap by 0.3 eV on average, and was up to about 1 eV too narrow in ionic ones."}, "notes": ["The change that spin–orbit coupling makes to the gap is from HSE06 made self-consistent with it.", "In our tests on 16 gaps under 4 eV, HSE06 with the coupling was 0.2 eV narrower than measured on average, and it can be 1 eV narrower in an ionic crystal.", "Coordinates of k are in the reciprocal axes of the conventional cell."], "structure": {"cell": {"a": 4.061, "c": 24.788}, "sites": [["La", "4e", 0, 0, 0.3361], ["Hf", "4e", 0, 0, 0.0779], ["O", "2a", 0, 0, 0], ["O", "8g", 0, 0.5, 0.0983], ["Se", "4e", 0, 0, 0.2037]], "relaxed_in": "r²SCAN", "starting_structure": "a calculated one from the Open Quantum Materials Database"}, "values": {"band_gap_eV": 2.77, "gap_type": "direct", "valence_top_at": "zone-boundary point k = (0, 0, 1)", "conduction_bottom_at": "zone-boundary point k = (0, 0, 1)", "least_direct_gap_eV": 2.77, "band_gap_with_spin_orbit_eV": 2.6, "least_direct_gap_with_spin_orbit_eV": 2.6}, "ground_state": {"method": "r²SCAN", "program": "dft", "energy_above_hull_meV_per_atom": 15, "band_gap_eV": 2.27, "band_gap_with_spin_orbit_eV": 2.13, "magnetic_order": "none"}, "run_times": {"this_property": ["HSE06 single point with band energies, 2 runs (11 atoms, bands at 1 k-point): 15 s (25 k-points) and 29 s (49 k-points) on 16 vCPUs (AMD EPYC).", "HSE06+SOC single point with band energies (11 atoms, 25 k-points, bands at 1 k-point): 95 s on 16 vCPUs (AMD EPYC).", "Together these used 37 vCPU-minutes."]}}